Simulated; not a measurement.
{"formula": "MnSb3", "space_group": "Im-3", "property": "magnetic moments under pressure", "method": {"name": "r²SCAN+rVV10, from cells of slightly less and more volume with the shape and atoms relaxed, at 0 K", "program": "dft", "known_error": "In our tests of r²SCAN on three strongly magnetic metals, the net moment's fall with pressure was within 12% of the measured one in two of them, but three times too small in YFe₂, and in 29 crystals whose d ln m/d ln V was 1 or more, another meta-GGA found no magnetic order in half, and typically differed by a factor of two in the rest."}, "notes": ["The values leave out spin–orbit coupling.", "The remaining notes are on the crystal's structure and ground state.", "r²SCAN+rVV10 can give a metal moments that are too large, or that the real one lacks, and can choose the wrong order."], "caution": "The crystal's structure or ground state is in some doubt; see the notes after the results.", "structure": {"cell": {"a": 9.547}, "sites": [["Mn", "8c", 0.25, 0.25, 0.25], ["Sb", "24g", 0, 0.15, 0.345]], "relaxed_in": "r²SCAN+rVV10", "starting_structure": "a calculated one, made by putting other elements into a structure from the Materials Project or the Crystallography Open Database and relaxing it with the learned potential PET-OMat"}, "values": {"log_moment_slope_with_log_volume": 0.97, "hydrostatic_bulk_modulus_GPa": 39.7}, "ground_state": {"method": "r²SCAN+rVV10", "program": "dft", "energy_above_hull_meV_per_atom": 65, "magnetic_order": "antiferromagnetic"}, "notes_on_the_results": {"notes": ["With 2% less and more volume (steps of 0.02 in ln V), and the shape and atoms relaxed, in the same magnetic order, the pressure changes by +0.81 and −0.78 GPa, which is a bulk modulus of 39.7 GPa.", "The integral of the spin density's size, which is 1.08 μB per atom, changes by −2.04% when squeezed and by +1.85% when stretched, so d ln m/d ln V is 0.97.", "The remaining notes are on the crystal's structure and ground state.", "In its magnetic order, a distortion strains the crystal by up to 0.5% and shifts atoms by up to 0.01 Å, which is averaged out in the structure that is given."]}, "run_times": {"this_property": ["r²SCAN+rVV10 relaxation in a fixed cell, 6 runs (32 atoms, 108 k-points, spin-polarised): from 1.9 min to 5.3 min (both of those: 4 steps) on 16 vCPUs (Intel Xeon), summing to 22 min."]}}